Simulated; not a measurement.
{"formula": "LiTlHfCl6", "space_group": "P-31c", "property": "effective masses", "method": {"name": "r²SCAN+rVV10 without spin–orbit coupling or phonons, as the bare bands' conductivity masses, averaged over each edge's carriers at 300 K", "program": "The DFT code and BoltzTraP2 26.3.1", "known_error": "In our tests against HSE06 with spin–orbit coupling, r²SCAN's mean masses were 8% off for the electrons of 12 semiconductors and 13% off for the holes of nine, which were mostly too light."}, "notes": ["A carrier's mass is the harmonic mean over directions.", "The distance to the next band is the least at one k-point, among the states within 0.1 eV of the edge.", "Spin–orbit coupling on its heavy atoms can change the masses markedly.", "The remaining notes are on the crystal's structure and ground state.", "The gap of a halide in r²SCAN+rVV10 is typically 25 to 35% too narrow, by our tests.", "With spin–orbit coupling a gap in r²SCAN+rVV10 is usually too narrow, so it needn't be nearer the real one than the gap without."], "structure": {"cell": {"a": 6.511, "c": 13.656}, "sites": [["Li", "2c", "1/3", "2/3", 0.25], ["Tl", "2b", 0, 0, 0], ["Hf", "2d", "2/3", "1/3", 0.25], ["Cl", "12i", 0.0101, 0.3784, 0.6458]], "relaxed_in": "r²SCAN+rVV10", "starting_structure": "a calculated one from the Alexandria database"}, "values": {"electron_mass_mₑ": 1.5, "electron_masses_by_direction_mₑ": {"in the ab plane": 1.8, "along c": 1.1}, "electron_density_of_states_mass_mₑ": 3.0, "effective_density_of_conduction_states_at_300_K_per_cm3": 1.3e+20, "conduction_bottom_at": "M", "distance_to_the_next_conduction_band_eV": 0.07, "hole_mass_mₑ": 0.8, "hole_masses_by_direction_mₑ": {"in the ab plane": 0.98, "along c": 0.59}, "hole_density_of_states_mass_mₑ": 0.79, "effective_density_of_valence_states_at_300_K_per_cm3": 1.7e+19, "valence_top_at": "Γ", "distance_to_the_next_valence_band_eV": 0.58}, "ground_state": {"method": "r²SCAN+rVV10", "program": "dft", "energy_above_hull_meV_per_atom": 35, "magnetic_order": "none"}, "run_times": {"this_property": ["r²SCAN+rVV10 single point with band energies, 6 runs (18 atoms, 32 k-points): from 9 s (bands at 103 k-points) to 54 s (bands at 320 k-points) on 16 vCPUs, summing to 2.5 min.", "BoltzTraP2, band interpolation and Boltzmann transport (18 atoms, 8 bands, 486 irreducible k-points): 10 s on 4 vCPUs (Intel Xeon).", "Together these used 41 vCPU-minutes."]}}